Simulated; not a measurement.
{"formula": "C12H34Cl6O14Tb2", "space_group": "P-1", "property": "electric field gradients and quadrupole couplings", "method": {"name": "r²SCAN+rVV10", "program": "our DFT code", "known_error": "In our tests on 74 crystals, 83 quadrupole couplings of various elements lay typically 10% from the measured ones, and within 25% four times in five, though small ones can be far off."}, "notes": ["The gradients are for atoms at rest. Vzz is the tensor's principal value of largest size. A coupling is the size of eQVzz/h, for the isotope's tabulated quadrupole moment Q (Stone, IAEA, INDC(NDS)-0833, 2021). A site's number counts its element's sites in the structure's order.", "Our tests had no ²H. Where water or a CH₃, NH₃ or NH₄ group turns, a measured coupling is an average, and can be far smaller.", "Any hyperfine field from the 4f moments of Tb is left out.", "The remaining notes are on the crystal's structure and ground state.", "Tb is calculated as trivalent, with its 4f electrons held in the core, so their moment and levels are left out. Its PAW file is pslibrary's, regenerated with an added f projector that was set by agreement with VASP.", "Tb's filled 4f level can really lie above the anions' bands, and narrow the gap greatly.", "The gap in r²SCAN+rVV10 is usually too narrow, unless a real 4f level lies inside it."], "caution": "Some of these results are doubtful; see the notes after them.", "values": {"sites": {"Tb": {"Vzz_1e21_V_per_m2": null}, "H1": {"Vzz_1e21_V_per_m2": 3.54, "asymmetry": 0.15, "isotope": "2H", "quadrupole_coupling_size_MHz": 0.244, "highest_NQR_line_MHz": 0.192}, "H2": {"Vzz_1e21_V_per_m2": 2.8, "asymmetry": 0.2, "isotope": "2H", "quadrupole_coupling_size_MHz": 0.194, "highest_NQR_line_MHz": 0.155}, "H3": {"Vzz_1e21_V_per_m2": 2.66, "asymmetry": 0.08, "isotope": "2H", "quadrupole_coupling_size_MHz": 0.184, "highest_NQR_line_MHz": 0.142}, "H4": {"Vzz_1e21_V_per_m2": 3.6, "asymmetry": 0.13, "isotope": "2H", "quadrupole_coupling_size_MHz": 0.249, "highest_NQR_line_MHz": 0.195}, "H5": {"Vzz_1e21_V_per_m2": 3.04, "asymmetry": 0.17, "isotope": "2H", "quadrupole_coupling_size_MHz": 0.21, "highest_NQR_line_MHz": 0.166}, "H6": {"Vzz_1e21_V_per_m2": 2.59, "asymmetry": 0.05, "isotope": "2H", "quadrupole_coupling_size_MHz": 0.179, "highest_NQR_line_MHz": 0.136}, "H7": {"Vzz_1e21_V_per_m2": 2.65, "asymmetry": 0.07, "isotope": "2H", "quadrupole_coupling_size_MHz": 0.183, "highest_NQR_line_MHz": 0.14}, "H8": {"Vzz_1e21_V_per_m2": 3.03, "asymmetry": 0.18, "isotope": "2H", "quadrupole_coupling_size_MHz": 0.21, "highest_NQR_line_MHz": 0.167}, "H9": {"Vzz_1e21_V_per_m2": 2.66, "asymmetry": 0.04, "isotope": "2H", "quadrupole_coupling_size_MHz": 0.184, "highest_NQR_line_MHz": 0.14}, "H10": {"Vzz_1e21_V_per_m2": 2.64, "asymmetry": 0.07, "isotope": "2H", "quadrupole_coupling_size_MHz": 0.183, "highest_NQR_line_MHz": 0.14}, "H11": {"Vzz_1e21_V_per_m2": 2.62, "asymmetry": 0.07, "isotope": "2H", "quadrupole_coupling_size_MHz": 0.181, "highest_NQR_line_MHz": 0.139}, "H12": {"Vzz_1e21_V_per_m2": 2.55, "asymmetry": 0.08, "isotope": "2H", "quadrupole_coupling_size_MHz": 0.176, "highest_NQR_line_MHz": 0.136}, "H13": {"Vzz_1e21_V_per_m2": 2.68, "asymmetry": 0.06, "isotope": "2H", "quadrupole_coupling_size_MHz": 0.185, "highest_NQR_line_MHz": 0.141}, "H14": {"Vzz_1e21_V_per_m2": 3.53, "asymmetry": 0.13, "isotope": "2H", "quadrupole_coupling_size_MHz": 0.244, "highest_NQR_line_MHz": 0.191}, "H15": {"Vzz_1e21_V_per_m2": 3.51, "asymmetry": 0.13, "isotope": "2H", "quadrupole_coupling_size_MHz": 0.243, "highest_NQR_line_MHz": 0.19}, "H16": {"Vzz_1e21_V_per_m2": 3.47, "asymmetry": 0.16, "isotope": "2H", "quadrupole_coupling_size_MHz": 0.24, "highest_NQR_line_MHz": 0.19}, "H17": {"Vzz_1e21_V_per_m2": 2.64, "asymmetry": 0.05, "isotope": "2H", "quadrupole_coupling_size_MHz": 0.183, "highest_NQR_line_MHz": 0.139}, "C1": {"Vzz_1e21_V_per_m2": 4.11, "asymmetry": 0.23}, "C2": {"Vzz_1e21_V_per_m2": 4.51, "asymmetry": 0.21}, "C3": {"Vzz_1e21_V_per_m2": 4.46, "asymmetry": 0.23}, "C4": {"Vzz_1e21_V_per_m2": 4.08, "asymmetry": 0.32}, "C5": {"Vzz_1e21_V_per_m2": 4.23, "asymmetry": 0.16}, "C6": {"Vzz_1e21_V_per_m2": 4.32, "asymmetry": 0.2}, "O1": {"Vzz_1e21_V_per_m2": -16.0, "asymmetry": 0.91, "isotope": "17O", "quadrupole_coupling_size_MHz": 9.92, "highest_NQR_line_MHz": 2.66}, "O2": {"Vzz_1e21_V_per_m2": -16.1, "asymmetry": 0.8, "isotope": "17O", "quadrupole_coupling_size_MHz": 10.0, "highest_NQR_line_MHz": 2.73}, "O3": {"Vzz_1e21_V_per_m2": -15.8, "asymmetry": 0.86, "isotope": "17O", "quadrupole_coupling_size_MHz": 9.78, "highest_NQR_line_MHz": 2.65}, "O4": {"Vzz_1e21_V_per_m2": -16.3, "asymmetry": 0.88, "isotope": "17O", "quadrupole_coupling_size_MHz": 10.1, "highest_NQR_line_MHz": 2.72}, "O5": {"Vzz_1e21_V_per_m2": -16.2, "asymmetry": 0.85, "isotope": "17O", "quadrupole_coupling_size_MHz": 10.0, "highest_NQR_line_MHz": 2.71}, "O6": {"Vzz_1e21_V_per_m2": -17.2, "asymmetry": 0.79, "isotope": "17O", "quadrupole_coupling_size_MHz": 10.7, "highest_NQR_line_MHz": 2.92}, "O7": {"Vzz_1e21_V_per_m2": -14.0, "asymmetry": 0.72, "isotope": "17O", "quadrupole_coupling_size_MHz": 8.69, "highest_NQR_line_MHz": 2.41}, "Cl1": {"Vzz_1e21_V_per_m2": 4.17, "asymmetry": 0.53, "Vzz_axis": "at 36° to the line to its nearest atom, an H", "isotope": "35Cl", "quadrupole_coupling_size_MHz": 8.23, "highest_NQR_line_MHz": 4.3}, "Cl2": {"Vzz_1e21_V_per_m2": 3.71, "asymmetry": 0.48, "Vzz_axis": "at 50° to the line to its nearest atom, an H", "isotope": "35Cl", "quadrupole_coupling_size_MHz": 7.33, "highest_NQR_line_MHz": 3.8}, "Cl3": {"Vzz_1e21_V_per_m2": 2.01, "asymmetry": 0.22, "Vzz_axis": "at 26° to the line to its nearest atom, an H", "isotope": "35Cl", "quadrupole_coupling_size_MHz": 3.98, "highest_NQR_line_MHz": 2.01}}}, "structure": {"cell": {"a": 7.009, "b": 8.627, "c": 12.328, "alpha": 70.52, "beta": 77.24, "gamma": 66.94}, "sites": [["Tb", "2i", 0.129, 0.4096, 0.222], ["H", "2i", 0.0355, 0.9518, 0.3397], ["H", "2i", 0.0681, 0.6999, 0.3294], ["H", "2i", 0.0455, 0.0119, 0.1036], ["H", "2i", 0.0855, 0.7075, 0.8967], ["H", "2i", 0.138, 0.764, 0.5902], ["H", "2i", 0.1814, 0.3235, 0.5151], ["H", "2i", 0.2449, 0.1044, 0.0446], ["H", "2i", 0.2793, 0.0589, 0.4065], ["H", "2i", 0.2817, 0.5989, 0.4646], ["H", "2i", 0.3432, 0.4484, 0.6036], ["H", "2i", 0.3267, 0.9135, 0.7977], ["H", "2i", 0.3778, 0.8231, 0.1801], ["H", "2i", 0.376, 0.9981, 0.8984], ["H", "2i", 0.4761, 0.7063, 0.6702], ["H", "2i", 0.478, 0.5303, 0.7631], ["H", "2i", 0.4968, 0.3068, 0.0463], ["H", "2i", 0.5189, 0.877, 0.3185], ["C", "2i", 0.084, 0.4421, 0.542], ["C", "2i", 0.1455, 0.0674, 0.1231], ["C", "2i", 0.2175, 0.5381, 0.5497], ["C", "2i", 0.2771, 0.9311, 0.2167], ["C", "2i", 0.4179, 0.9909, 0.2598], ["C", "2i", 0.4484, 0.9227, 0.835], ["O", "2i", 0.0121, 0.6049, 0.3423], ["O", "2i", 0.0164, 0.2223, 0.1595], ["O", "2i", 0.0801, 0.67, 0.605], ["O", "2i", 0.1535, 0.8588, 0.3141], ["O", "2i", 0.2921, 0.1169, 0.3222], ["O", "2i", 0.4167, 0.2495, 0.1117], ["O", "2i", 0.4308, 0.4066, 0.2873], ["Cl", "2i", 0.2247, 0.6709, 0.0575], ["Cl", "2i", 0.2509, 0.4029, 0.8534], ["Cl", "2i", 0.2667, 0.9395, 0.5733]], "relaxed_in": "r²SCAN+rVV10", "starting_structure": "a measured one from the Crystallography Open Database"}, "ground_state": {"method": "r²SCAN+rVV10", "program": "our DFT code", "energy_above_hull_meV_per_atom": 134, "magnetic_order_without_4f_moments": "none"}, "notes_on_the_results": {"notes": ["In 10²¹ V/m², Vzz comes out as +9.16 (asymmetry 0.58) at Tb. That isn't given as a value, since the 4f electrons are frozen as a round shell, which leaves out their own gradient.", "By Löwdin's projections, Cl1's p orbital along the axis of Vzz holds 1.80 electrons, and the two across it 1.89 each on average; Cl2's p orbital along the axis of Vzz holds 1.81 electrons, and the two across it 1.90 each on average; Cl3's p orbital along the axis of Vzz holds 1.83 electrons, and the two across it 1.89 each on average. These counts move charge from anions to cations, so they compare only between sites with like neighbours, and to about 0.03 electron. In our tests an imbalance of under 0.2 electron followed the gradient poorly.", "Where the asymmetry is near 1, Vzz's sign and axis say little."]}, "run_times": {"this_property": ["Our DFT code, r²SCAN+rVV10 single point with electric field gradients (68 atoms, 80 k-points): 52 s on 16 vCPUs (Intel Xeon).", "Our DFT code, r²SCAN+rVV10 single point (68 atoms, 80 k-points): 1.7 min on 16 vCPUs (Intel Xeon).", "Together these used 41 vCPU-minutes."]}}